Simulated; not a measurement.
{"formula": "FeRhI6", "space_group": "P-31m", "property": "effective masses", "method": {"name": "r²SCAN+U+rVV10 without spin–orbit coupling or phonons, as the bare bands' conductivity masses, averaged over each edge's carriers at 300 K", "program": "The DFT code and BoltzTraP2 26.3.1"}, "notes": ["A carrier's mass is the harmonic mean over directions.", "The distance to the next band is the least at one k-point, among the states within 0.1 eV of the edge.", "Spin–orbit coupling on its heavy atoms can change the masses markedly.", "The moments are held in their order, which a real crystal may have lost at 300 K. Another order, even of nearly the same energy, can halve or double a heavy mass.", "These masses can depend strongly on the U, and with the same U two codes differed by a quarter in one of our tests. Real carriers in such a crystal may hop as small polarons, which are left out.", "The remaining notes are on the crystal's structure and ground state.", "In our tests on five chlorides and bromides, the gap in r²SCAN with a U was up to 1.5 eV too narrow.", "With spin–orbit coupling a gap in r²SCAN+U+rVV10 is usually too narrow, so it needn't be nearer the real one than the gap without.", "r²SCAN+U+rVV10 can choose the wrong magnetic order, or give one to a crystal that really has none."], "caution": "Some of these results are doubtful; see the notes after them.", "structure": {"cell": {"a": 6.969, "c": 6.61}, "sites": [["Fe", "1a", 0, 0, 0], ["Rh", "1b", 0, 0, 0.5], ["I", "6k", 0.3111, 0, 0.2599]], "relaxed_in": "r²SCAN+U+rVV10 (U = 2.5 eV on Fe)", "starting_structure": "a calculated one from the Alexandria database"}, "values": {"electron_mass_mₑ": 3.2, "electron_masses_by_direction_mₑ": {"in the ab plane": 3.6, "along c": 2.6}, "electron_density_of_states_mass_mₑ": 5.3, "effective_density_of_conduction_states_at_300_K_per_cm3": 3.1e+20, "distance_to_the_next_conduction_band_of_its_spin_eV": 0.0, "hole_mass_mₑ": 1.3, "hole_masses_by_direction_mₑ": {"in the ab plane": 1.2, "along c": 1.6}, "hole_density_of_states_mass_mₑ": 2.0, "effective_density_of_valence_states_at_300_K_per_cm3": 6.9e+19, "distance_to_the_next_valence_band_of_its_spin_eV": 0.0}, "ground_state": {"method": "r²SCAN+U+rVV10", "program": "dft", "energy_above_hull_meV_per_atom": 70, "magnetic_order": "antiferromagnetic"}, "notes_on_the_results": {"notes": ["The gap of these bands, 0.91 eV, is well under HSE06's, 1.58, but HSE06 can overstate the gaps of such compounds, so either may be the nearer.", "The magnetic cell is twice as large as the crystal's primitive cell. That folds the bands, so the next band can be the same one, brought from another wavevector.", "The remaining notes are on the crystal's structure and ground state.", "The crystal's relaxation began in space group C2/m with 8 atoms in the primitive cell, and ended within 0.03 Å of the higher symmetry of space group P-31m.", "The ground state's band edges weren't searched for again with spin–orbit coupling, so its gap with that may be too wide."], "on_the_method": {"known_error": "We have no test on magnets or on bands as narrow as its electrons', whose masses depend strongly on the functional and the U, and whose real carriers often hop as small polarons."}}, "run_times": {"this_property": ["r²SCAN+U+rVV10 single point with band energies, 5 runs (16 atoms, 80 k-points, spin-polarised): from 22 s (bands at 33 k-points) to 6.3 min (bands at 320 k-points) on 16 vCPUs, summing to 14 min.", "BoltzTraP2, band interpolation and Boltzmann transport (16 atoms, 24 bands, 482 irreducible k-points): 7 s on 4 vCPUs (AMD EPYC).", "Together these used 3.6 vCPU-hours."]}}